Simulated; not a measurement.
{"material": "amorphous Sc₀.₇Ba₀.₃O₀.₈₂N₀.₃₅ on AlGaAs₂", "family": "amorphous insulators on silicon, germanium and other cubic channels", "design": {"channel": "AlGaAs2", "host": "Sc", "guest": "Ba", "share": 0.3, "nitrogen": 0.3}, "what": "one periodic stack of amorphous Sc₀.₇Ba₀.₃O₀.₈₂N₀.₃₅ and AlGaAs₂(001), with two interfaces", "formula": "Al24Ba18Ga24Sc42As40N24O57", "method": "A stack is periodic, with two abrupt interfaces on AlGaAs₂(001), and has no native oxide, interlayer, hydrogen or fixed charge. Both of the channel's faces end in Al and Ga. The insulator has just enough extra anions to take the electrons of the faces' cut bonds. The channel is an unstrained, ordered cell of eight atoms, and not a random alloy. The insulator was melted and quenched between the faces by the learned potential PET-MAD, with every mass set to 25 u, under restraints that keep the channel whole, its back bonds free of anions, the anions apart and the film unpolarised. Then r²SCAN relaxed it for up to about eight steps at one k-point, with the channel's inner planes held, and lined up the two sides by the potentials at their atoms. The insulator's edges are medians over 6 cells of the glass alone, which PET-MAD quenched and r²SCAN relaxed. They are from PBE0 with 1/ε∞ of exact exchange, in one snapshot of PET-MAD's zero-point and 300 K vibrations. The channel's edges are HSE06's at r²SCAN's lattice, with the valence edge raised as spin–orbit coupling raises r²SCAN's. The code is our DFT code, but for the channel's lattice and spin–orbit shift and the glass's ε∞, which are VASP's.", "check_against_measurements": {"summary": "This method failed its check, against internal photoemission from one group on 12 channels and photoemission from seven groups on silicon. Between channels, a change in the insulator's conduction edge over the channel's valence edge was 0.68 eV off (root mean square), where 0.5 was allowed and predicting no change gives 0.70. A change of insulator was 0.69 eV off for electrons, against 0.64, and 0.87 for holes, against 0.92. Without silica, both were about twice as far off as predicting no change. Against internal photoemission, the conduction edges of insulators other than silica lay 0.5 eV too low on silicon, on average, and 0.5 eV too high on germanium. Barriers for holes were 0.7 eV too high on average, and Al₂O₃'s and HfO₂'s on silicon 0.9 to 2.3 eV too high. Nine of the alloy channels weren't compared, SiGe among them. The channel's gap, which the barrier for electrons subtracts, is unchecked, as are the density, the permittivity and the bonds.", "properties": {}}, "caveats": ["The potential feels no long-range field, and it sets where the ions near the interface end up, and so the interface's dipole. Melting eight pairs again in r²SCAN moved their mean barriers by up to 0.7 eV, and the standard errors leave that out.", "A stack has a gap if r²SCAN gives it over 0.3 eV at its one k-point. The others are averaged in, and the mean is unsound if they are the majority.", "By our own rule, a cell is partly crystallised if its cations' strongest Bragg peak is over half a perfect crystal's. Glassy ones have 0.15 to 0.4 of it, and some lie between.", "The hybrid's gaps of these glasses can miss those of real films by about 2 eV either way. Silica's is 9.9 eV against a measured 8.9 (Afanas'ev and Stesmans, 2000)."], "this_stack": {"electron_barrier_ev": 0.007, "hole_barrier_ev": 1.74, "r2scan_gap_at_one_k_point_ev": 1.663}, "mean_of_all_stacks": {"electron_barrier_ev": 0.566, "hole_barrier_ev": 1.17, "percent_with_a_gap": 100.0}, "partly_crystallised": false, "strongest_bragg_peak_of_the_cations": 0.212, "mean_atom_of_the_channel_faces": {"bonds_to_insulator_anions": 1.938, "bonds_to_insulator_cations": 0.188, "bonds_along_the_face": 0.0, "share_with_under_four_bonds": 0.062}, "largest_force_left_ev_angstrom": 0.059, "quench_ps": 13.8, "structure_from_learned_potential": {"lattice_angstrom": [[11.347, 0.0, 0.0], [0.0, 11.347, 0.0], [0.0, 0.0, 34.788]], "sites_fractional": [["Al", 0.9866, 0.9739, 0.4088], ["Ga", 0.23, 0.3012, 0.4172], ["Al", 0.9676, 0.502, 0.409], ["Ga", 0.2937, 0.7477, 0.403], ["Al", 0.4692, 0.983, 0.4068], ["Ga", 0.8026, 0.2748, 0.4169], ["Al", 0.4736, 0.4515, 0.4044], ["Ga", 0.7662, 0.7692, 0.4171], ["As", 0.111, 0.3904, 0.368], ["As", 0.3548, 0.1343, 0.3723], ["As", 0.1291, 0.8587, 0.3696], ["As", 0.3927, 0.6109, 0.3617], ["As", 0.633, 0.3525, 0.3707], ["As", 0.8884, 0.1293, 0.3688], ["As", 0.6208, 0.8731, 0.3703], ["As", 0.8628, 0.6367, 0.3677], ["Al", 0.0031, 0.2525, 0.326], ["Ga", 0.2482, 0.0001, 0.3287], ["Al", 0.9982, 0.7476, 0.3266], ["Ga", 0.2466, 0.5006, 0.3254], ["Al", 0.4944, 0.2416, 0.3286], ["Ga", 0.7491, 0.0021, 0.3287], ["Al", 0.5067, 0.7527, 0.3251], ["Ga", 0.7441, 0.4968, 0.3285], ["As", 0.1246, 0.125, 0.2854], ["As", 0.3754, 0.375, 0.2854], ["As", 0.1246, 0.625, 0.2854], ["As", 0.3754, 0.875, 0.2854], ["As", 0.6246, 0.125, 0.2854], ["As", 0.8754, 0.375, 0.2854], ["As", 0.6246, 0.625, 0.2854], ["As", 0.8754, 0.875, 0.2854], ["Al", 0.0, 0.0, 0.2446], ["Ga", 0.25, 0.25, 0.2446], ["Al", 0.0, 0.5, 0.2446], ["Ga", 0.25, 0.75, 0.2446], ["Al", 0.5, 0.0, 0.2446], ["Ga", 0.75, 0.25, 0.2446], ["Al", 0.5, 0.5, 0.2446], ["Ga", 0.75, 0.75, 0.2446], ["As", 0.1246, 0.375, 0.2039], ["As", 0.3754, 0.125, 0.2039], ["As", 0.1246, 0.875, 0.2039], ["As", 0.3754, 0.625, 0.2039], ["As", 0.6246, 0.375, 0.2039], ["As", 0.8754, 0.125, 0.2039], ["As", 0.6246, 0.875, 0.2039], ["As", 0.8754, 0.625, 0.2039], ["Al", 0.0, 0.25, 0.1631], ["Ga", 0.25, 0.0, 0.1631], ["Al", 0.0, 0.75, 0.1631], ["Ga", 0.25, 0.5, 0.1631], ["Al", 0.5, 0.25, 0.1631], ["Ga", 0.75, 0.0, 0.1631], ["Al", 0.5, 0.75, 0.1631], ["Ga", 0.75, 0.5, 0.1631], ["As", 0.1246, 0.125, 0.1223], ["As", 0.3754, 0.375, 0.1223], ["As", 0.1246, 0.625, 0.1223], ["As", 0.3754, 0.875, 0.1223], ["As", 0.6246, 0.125, 0.1223], ["As", 0.8754, 0.375, 0.1223], ["As", 0.6246, 0.625, 0.1223], ["As", 0.8754, 0.875, 0.1223], ["Al", 0.9991, 0.0029, 0.0812], ["Ga", 0.2479, 0.2533, 0.079], ["Al", 0.9979, 0.5013, 0.0771], ["Ga", 0.2402, 0.7542, 0.0821], ["Al", 0.4911, 0.0109, 0.083], ["Ga", 0.7551, 0.2525, 0.0795], ["Al", 0.4988, 0.5044, 0.081], ["Ga", 0.749, 0.7509, 0.0828], ["As", 0.1194, 0.3616, 0.0315], ["As", 0.3834, 0.1373, 0.0383], ["As", 0.1182, 0.8789, 0.04], ["As", 0.3667, 0.6316, 0.0426], ["As", 0.645, 0.3997, 0.0395], ["As", 0.8833, 0.1277, 0.0354], ["As", 0.607, 0.8764, 0.046], ["As", 0.8807, 0.6494, 0.0384], ["Al", 0.0427, 0.1879, 0.9833], ["Ga", 0.2608, 0.991, 0.0011], ["Al", 0.9603, 0.8079, 0.9904], ["Ga", 0.2681, 0.4876, 0.9997], ["Al", 0.5121, 0.2843, 0.0024], ["Ga", 0.7639, 0.9658, 0.0128], ["Al", 0.4751, 0.775, 0.9999], ["Ga", 0.7235, 0.5769, 0.9971], ["Sc", 0.7514, 0.975, 0.6882], ["Sc", 0.2248, 0.6112, 0.8919], ["O", 0.4602, 0.8681, 0.8367], ["O", 0.6171, 0.9121, 0.7207], ["Ba", 0.7854, 0.9874, 0.9056], ["Sc", 0.5115, 0.0206, 0.5018], ["O", 0.5445, 0.2284, 0.6658], ["Sc", 0.2261, 0.3404, 0.7158], ["O", 0.2564, 0.0049, 0.6343], ["Sc", 0.2788, 0.8336, 0.6413], ["O", 0.965, 0.2724, 0.9489], ["Sc", 0.6989, 0.7467, 0.9412], ["O", 0.2533, 0.7641, 0.5869], ["O", 0.0023, 0.2926, 0.6535], ["O", 0.5863, 0.8412, 0.9073], ["N", 0.3417, 0.0893, 0.4947], ["Sc", 0.9694, 0.1589, 0.8527], ["Sc", 0.1452, 0.6607, 0.4821], ["Sc", 0.1437, 0.1594, 0.6486], ["O", 0.0718, 0.0221, 0.4495], ["Sc", 0.7322, 0.0194, 0.4514], ["N", 0.6906, 0.6918, 0.6586], ["O", 0.5843, 0.4568, 0.7029], ["Sc", 0.939, 0.6634, 0.9185], ["Ba", 0.9735, 0.8583, 0.8244], ["O", 0.1403, 0.2709, 0.4611], ["Ba", 0.7367, 0.3522, 0.9344], ["Sc", 0.4609, 0.534, 0.95], ["O", 0.574, 0.1949, 0.513], ["O", 0.3608, 0.8857, 0.4269], ["Sc", 0.6057, 0.7968, 0.6218], ["O", 0.1208, 0.1973, 0.59], ["O", 0.5682, 0.4233, 0.5906], ["Sc", 0.0577, 0.924, 0.7104], ["Sc", 0.6993, 0.5299, 0.4559], ["Sc", 0.9658, 0.213, 0.5639], ["Sc", 0.8206, 0.7567, 0.7518], ["O", 0.1173, 0.939, 0.7652], ["N", 0.8571, 0.9042, 0.43], ["Sc", 0.1406, 0.9575, 0.9189], ["N", 0.7986, 0.5809, 0.9467], ["Sc", 0.2526, 0.1663, 0.8521], ["Sc", 0.9425, 0.2466, 0.7055], ["Sc", 0.0065, 0.1711, 0.4768], ["Sc", 0.0813, 0.679, 0.5747], ["O", 0.7908, 0.1991, 0.5654], ["O", 0.8023, 0.3727, 0.7218], ["O", 0.7672, 0.8408, 0.7982], ["O", 0.1097, 0.1586, 0.8173], ["Ba", 0.1271, 0.4118, 0.8134], ["O", 0.688, 0.6396, 0.7402], ["N", 0.7335, 0.7014, 0.4676], ["Ba", 0.8183, 0.9463, 0.5745], ["Sc", 0.0332, 0.3706, 0.9065], ["O", 0.558, 0.4927, 0.8072], ["O", 0.6939, 0.9427, 0.5038], ["Sc", 0.1315, 0.1299, 0.7581], ["Sc", 0.5546, 0.4684, 0.5377], ["O", 0.2538, 0.5853, 0.5189], ["O", 0.9977, 0.0793, 0.5291], ["O", 0.998, 0.6173, 0.5236], ["Sc", 0.5115, 0.5262, 0.7515], ["O", 0.4092, 0.3939, 0.9847], ["O", 0.6846, 0.9546, 0.6326], ["O", 0.0318, 0.5639, 0.4505], ["N", 0.8156, 0.8712, 0.973], ["N", 0.2789, 0.5683, 0.9493], ["Sc", 0.4095, 0.8845, 0.8927], ["Ba", 0.4111, 0.0703, 0.6916], ["O", 0.5303, 0.5364, 0.443], ["O", 0.0115, 0.0176, 0.8859], ["O", 0.1933, 0.4797, 0.6804], ["O", 0.0548, 0.547, 0.8915], ["Ba", 0.1023, 0.6319, 0.7242], ["N", 0.3602, 0.8703, 0.9759], ["O", 0.4892, 0.6291, 0.5184], ["Ba", 0.6344, 0.0191, 0.7935], ["N", 0.2561, 0.7866, 0.8995], ["O", 0.9575, 0.6847, 0.7766], ["N", 0.0536, 0.7811, 0.9482], ["O", 0.5688, 0.2276, 0.96], ["O", 0.1652, 0.2794, 0.8865], ["Sc", 0.6537, 0.2711, 0.7093], ["O", 0.2808, 0.6481, 0.4455], ["Ba", 0.7598, 0.3478, 0.7964], ["N", 0.8515, 0.4237, 0.4363], ["O", 0.2987, 0.0354, 0.8901], ["Sc", 0.232, 0.7464, 0.9607], ["Ba", 0.2135, 0.0113, 0.5593], ["Sc", 0.241, 0.9637, 0.4649], ["Ba", 0.3126, 0.785, 0.7956], ["Sc", 0.4382, 0.4478, 0.8479], ["O", 0.3595, 0.4206, 0.7493], ["O", 0.2775, 0.2497, 0.6679], ["O", 0.5528, 0.0412, 0.4453], ["N", 0.0664, 0.0983, 0.7004], ["O", 0.9687, 0.3252, 0.5196], ["N", 0.1939, 0.8285, 0.5027], ["N", 0.9482, 0.7662, 0.5987], ["O", 0.9245, 0.3285, 0.8645], ["Sc", 0.6191, 0.766, 0.513], ["Sc", 0.0481, 0.4623, 0.6484], ["O", 0.0768, 0.5128, 0.5946], ["N", 0.3694, 0.3706, 0.4361], ["N", 0.0724, 0.3104, 0.7465], ["Sc", 0.9249, 0.4787, 0.4914], ["O", 0.8194, 0.1039, 0.8337], ["Sc", 0.7532, 0.534, 0.6973], ["Sc", 0.7429, 0.2618, 0.5115], ["Sc", 0.421, 0.2718, 0.7769], ["O", 0.4539, 0.806, 0.6561], ["N", 0.5753, 0.661, 0.9761], ["O", 0.1707, 0.8079, 0.6843], ["Ba", 0.5937, 0.1942, 0.5983], ["Ba", 0.43, 0.4324, 0.6518], ["Sc", 0.3819, 0.531, 0.475], ["O", 0.4104, 0.3883, 0.5154], ["O", 0.2993, 0.5591, 0.8423], ["Ba", 0.3444, 0.2127, 0.9378], ["O", 0.3004, 0.1736, 0.7493], ["N", 0.725, 0.4498, 0.5113], ["O", 0.7848, 0.1409, 0.7011], ["N", 0.9239, 0.5722, 0.6736], ["Ba", 0.1935, 0.383, 0.5434], ["O", 0.6751, 0.7547, 0.5679], ["O", 0.8271, 0.7658, 0.8889], ["Ba", 0.6412, 0.7131, 0.8428], ["Sc", 0.3361, 0.7454, 0.534], ["Sc", 0.8809, 0.7381, 0.6551], ["O", 0.5118, 0.473, 0.8997], ["Ba", 0.804, 0.5672, 0.5834], ["N", 0.8859, 0.8563, 0.703], ["Ba", 0.9338, 0.8375, 0.4948], ["Sc", 0.5653, 0.7522, 0.7049], ["N", 0.8167, 0.1768, 0.4634], ["N", 0.1532, 0.0783, 0.966], ["Sc", 0.4215, 0.2481, 0.4801], ["N", 0.3757, 0.2816, 0.8346], ["O", 0.4446, 0.6856, 0.7427], ["O", 0.467, 0.868, 0.528], ["N", 0.5888, 0.2302, 0.762]]}, "structure_after_r2scan": {"lattice_angstrom": [[11.347, 0.0, 0.0], [0.0, 11.347, 0.0], [0.0, 0.0, 34.788]], "sites_fractional": [["Al", 0.9868, 0.9676, 0.4081], ["Ga", 0.2309, 0.2915, 0.4166], ["Al", 0.9679, 0.4997, 0.4084], ["Ga", 0.2934, 0.7409, 0.4037], ["Al", 0.4666, 0.9799, 0.4066], ["Ga", 0.8061, 0.2662, 0.4166], ["Al", 0.4738, 0.4445, 0.4039], ["Ga", 0.7624, 0.764, 0.4156], ["As", 0.1133, 0.3894, 0.3682], ["As", 0.3526, 0.1305, 0.3721], ["As", 0.1294, 0.8536, 0.3694], ["As", 0.3939, 0.6076, 0.3621], ["As", 0.6345, 0.3481, 0.3705], ["As", 0.8913, 0.1255, 0.3684], ["As", 0.6191, 0.8724, 0.3701], ["As", 0.8611, 0.6334, 0.3671], ["Al", 0.0041, 0.2531, 0.3261], ["Ga", 0.2461, 0.9971, 0.3284], ["Al", 0.9967, 0.7456, 0.3264], ["Ga", 0.2467, 0.5003, 0.3254], ["Al", 0.4933, 0.2404, 0.3287], ["Ga", 0.749, 0.0016, 0.3287], ["Al", 0.5051, 0.7508, 0.3251], ["Ga", 0.743, 0.4944, 0.3282], ["As", 0.1246, 0.125, 0.2854], ["As", 0.3754, 0.375, 0.2854], ["As", 0.1246, 0.625, 0.2854], ["As", 0.3754, 0.875, 0.2854], ["As", 0.6246, 0.125, 0.2854], ["As", 0.8754, 0.375, 0.2854], ["As", 0.6246, 0.625, 0.2854], ["As", 0.8754, 0.875, 0.2854], ["Al", 0.0, 0.0, 0.2446], ["Ga", 0.25, 0.25, 0.2446], ["Al", 0.0, 0.5, 0.2446], ["Ga", 0.25, 0.75, 0.2446], ["Al", 0.5, 0.0, 0.2446], ["Ga", 0.75, 0.25, 0.2446], ["Al", 0.5, 0.5, 0.2446], ["Ga", 0.75, 0.75, 0.2446], ["As", 0.1246, 0.375, 0.2039], ["As", 0.3754, 0.125, 0.2039], ["As", 0.1246, 0.875, 0.2039], ["As", 0.3754, 0.625, 0.2039], ["As", 0.6246, 0.375, 0.2039], ["As", 0.8754, 0.125, 0.2039], ["As", 0.6246, 0.875, 0.2039], ["As", 0.8754, 0.625, 0.2039], ["Al", 0.0, 0.25, 0.1631], ["Ga", 0.25, 0.0, 0.1631], ["Al", 0.0, 0.75, 0.1631], ["Ga", 0.25, 0.5, 0.1631], ["Al", 0.5, 0.25, 0.1631], ["Ga", 0.75, 0.0, 0.1631], ["Al", 0.5, 0.75, 0.1631], ["Ga", 0.75, 0.5, 0.1631], ["As", 0.1246, 0.125, 0.1223], ["As", 0.3754, 0.375, 0.1223], ["As", 0.1246, 0.625, 0.1223], ["As", 0.3754, 0.875, 0.1223], ["As", 0.6246, 0.125, 0.1223], ["As", 0.8754, 0.375, 0.1223], ["As", 0.6246, 0.625, 0.1223], ["As", 0.8754, 0.875, 0.1223], ["Al", 0.0006, 0.0013, 0.0811], ["Ga", 0.2491, 0.251, 0.0789], ["Al", 0.9997, 0.499, 0.0771], ["Ga", 0.2429, 0.7514, 0.0824], ["Al", 0.4945, 0.0071, 0.0828], ["Ga", 0.7575, 0.2503, 0.0798], ["Al", 0.5005, 0.5027, 0.0809], ["Ga", 0.7514, 0.749, 0.0828], ["As", 0.1202, 0.3568, 0.0308], ["As", 0.3843, 0.1316, 0.0385], ["As", 0.1208, 0.8751, 0.0404], ["As", 0.3683, 0.6293, 0.042], ["As", 0.6486, 0.3979, 0.0401], ["As", 0.8849, 0.1246, 0.0346], ["As", 0.6082, 0.8709, 0.0454], ["As", 0.8842, 0.6469, 0.0386], ["Al", 0.0474, 0.179, 0.9829], ["Ga", 0.2649, 0.9825, 0.0007], ["Al", 0.9671, 0.8031, 0.9909], ["Ga", 0.2733, 0.4796, 0.9997], ["Al", 0.5161, 0.2776, 0.0041], ["Ga", 0.7666, 0.9599, 0.0125], ["Al", 0.4801, 0.7689, 0.9987], ["Ga", 0.7266, 0.5703, 0.9977], ["Sc", 0.7646, 0.9585, 0.6887], ["Sc", 0.2335, 0.598, 0.8921], ["O", 0.4701, 0.8511, 0.8378], ["O", 0.6283, 0.8964, 0.7204], ["Ba", 0.7975, 0.977, 0.9052], ["Sc", 0.5129, 0.009, 0.5017], ["O", 0.5618, 0.2106, 0.6662], ["Sc", 0.2415, 0.3206, 0.7153], ["O", 0.2701, 0.9891, 0.6335], ["Sc", 0.2918, 0.8176, 0.6405], ["O", 0.9725, 0.2589, 0.9467], ["Sc", 0.7072, 0.7395, 0.9419], ["O", 0.2583, 0.7493, 0.5865], ["O", 0.0195, 0.278, 0.6557], ["O", 0.5956, 0.8333, 0.908], ["N", 0.3417, 0.0786, 0.4951], ["Sc", 0.9818, 0.144, 0.8515], ["Sc", 0.1476, 0.6474, 0.4822], ["Sc", 0.1569, 0.1425, 0.6484], ["O", 0.0728, 0.012, 0.449], ["Sc", 0.7304, 0.0111, 0.4504], ["N", 0.7039, 0.6727, 0.658], ["O", 0.6024, 0.4377, 0.7031], ["Sc", 0.9474, 0.6522, 0.9202], ["Ba", 0.993, 0.8383, 0.8253], ["O", 0.1386, 0.2634, 0.4601], ["Ba", 0.7472, 0.3398, 0.9382], ["Sc", 0.4693, 0.5214, 0.9508], ["O", 0.5768, 0.1829, 0.5129], ["O", 0.361, 0.8802, 0.4268], ["Sc", 0.6184, 0.7802, 0.622], ["O", 0.1229, 0.1794, 0.5902], ["O", 0.572, 0.4057, 0.5893], ["Sc", 0.071, 0.9059, 0.7104], ["Sc", 0.702, 0.5201, 0.4542], ["Sc", 0.9689, 0.1973, 0.5634], ["Sc", 0.8383, 0.7371, 0.753], ["O", 0.1308, 0.9204, 0.765], ["N", 0.8566, 0.898, 0.4285], ["Sc", 0.1502, 0.9463, 0.919], ["N", 0.8057, 0.5712, 0.9479], ["Sc", 0.2654, 0.1544, 0.8529], ["Sc", 0.9579, 0.2288, 0.7067], ["Sc", 0.0071, 0.1606, 0.4764], ["Sc", 0.0881, 0.6612, 0.5743], ["O", 0.7941, 0.1841, 0.5655], ["O", 0.8192, 0.3554, 0.7235], ["O", 0.7854, 0.8234, 0.7989], ["O", 0.1252, 0.1403, 0.8173], ["Ba", 0.1344, 0.3956, 0.8129], ["O", 0.7035, 0.623, 0.7403], ["N", 0.7306, 0.6926, 0.4659], ["Ba", 0.8261, 0.9307, 0.5733], ["Sc", 0.0443, 0.3591, 0.9054], ["O", 0.569, 0.4807, 0.8082], ["O", 0.6921, 0.9312, 0.5022], ["Sc", 0.1493, 0.1097, 0.7583], ["Sc", 0.5581, 0.4534, 0.5364], ["O", 0.2558, 0.5708, 0.519], ["O", 0.9984, 0.065, 0.5283], ["O", 0.9996, 0.5982, 0.5246], ["Sc", 0.5281, 0.5086, 0.7517], ["O", 0.4122, 0.3846, 0.986], ["O", 0.7005, 0.9358, 0.6331], ["O", 0.0252, 0.5668, 0.4499], ["N", 0.823, 0.8647, 0.9734], ["N", 0.288, 0.5581, 0.9487], ["Sc", 0.4172, 0.8725, 0.8939], ["Ba", 0.4263, 0.0511, 0.6907], ["O", 0.532, 0.5256, 0.443], ["O", 0.0227, 0.0036, 0.885], ["O", 0.2086, 0.4621, 0.6807], ["O", 0.0631, 0.5367, 0.893], ["Ba", 0.1237, 0.6163, 0.7247], ["N", 0.3649, 0.8634, 0.9743], ["O", 0.4919, 0.6148, 0.5189], ["Ba", 0.6493, 0.002, 0.7925], ["N", 0.2626, 0.7741, 0.8992], ["O", 0.976, 0.6639, 0.7773], ["N", 0.061, 0.772, 0.9493], ["O", 0.5755, 0.2221, 0.9619], ["O", 0.1798, 0.2708, 0.8865], ["Sc", 0.6704, 0.2538, 0.7101], ["O", 0.2836, 0.6377, 0.4457], ["Ba", 0.7692, 0.3313, 0.7992], ["N", 0.8562, 0.4151, 0.4348], ["O", 0.3082, 0.0235, 0.8911], ["Sc", 0.2388, 0.7348, 0.9614], ["Ba", 0.2108, 0.9921, 0.5593], ["Sc", 0.2403, 0.9529, 0.4651], ["Ba", 0.3287, 0.7586, 0.7978], ["Sc", 0.4476, 0.4338, 0.8481], ["O", 0.3774, 0.4016, 0.7479], ["O", 0.2933, 0.2313, 0.6672], ["O", 0.5491, 0.0406, 0.445], ["N", 0.0818, 0.0799, 0.7003], ["O", 0.9696, 0.3103, 0.5193], ["N", 0.1946, 0.8144, 0.5026], ["N", 0.9539, 0.7483, 0.5989], ["O", 0.9448, 0.3168, 0.8609], ["Sc", 0.6191, 0.7541, 0.5125], ["Sc", 0.0619, 0.4475, 0.6492], ["O", 0.0899, 0.4965, 0.5951], ["N", 0.3714, 0.3606, 0.4352], ["N", 0.0913, 0.289, 0.7468], ["Sc", 0.9262, 0.4642, 0.4909], ["O", 0.8275, 0.0968, 0.8339], ["Sc", 0.7692, 0.5151, 0.6985], ["Sc", 0.7455, 0.2484, 0.5116], ["Sc", 0.4355, 0.2541, 0.7766], ["O", 0.4676, 0.7895, 0.6556], ["N", 0.5801, 0.6539, 0.9759], ["O", 0.1825, 0.7916, 0.6832], ["Ba", 0.597, 0.1765, 0.5979], ["Ba", 0.4445, 0.4143, 0.653], ["Sc", 0.3834, 0.5173, 0.4748], ["O", 0.4141, 0.3742, 0.5139], ["O", 0.3071, 0.5446, 0.8419], ["Ba", 0.3512, 0.2018, 0.9392], ["O", 0.318, 0.1525, 0.7487], ["N", 0.7294, 0.4376, 0.5097], ["O", 0.8003, 0.1229, 0.7025], ["N", 0.9392, 0.5574, 0.6753], ["Ba", 0.1991, 0.366, 0.5434], ["O", 0.6809, 0.7413, 0.5669], ["O", 0.8366, 0.7548, 0.8902], ["Ba", 0.6532, 0.7005, 0.8446], ["Sc", 0.3398, 0.7304, 0.5337], ["Sc", 0.8921, 0.7203, 0.6556], ["O", 0.5177, 0.4616, 0.9002], ["Ba", 0.8094, 0.5529, 0.5823], ["N", 0.8978, 0.838, 0.7038], ["Ba", 0.9318, 0.8186, 0.4918], ["Sc", 0.5803, 0.7348, 0.7048], ["N", 0.8174, 0.1668, 0.463], ["N", 0.1578, 0.0698, 0.9657], ["Sc", 0.4261, 0.2339, 0.4784], ["N", 0.3891, 0.267, 0.834], ["O", 0.459, 0.6665, 0.7419], ["O", 0.4679, 0.8546, 0.5267], ["N", 0.6042, 0.2151, 0.7629]]}, "definitions": "The barrier for holes is the channel's valence edge less the insulator's, and that for electrons is the insulator's conduction edge less the channel's. By our own rule, the glass's valence edge passes over one filled level for every 20 anions, which in oxides usually puts it 0.2 to 0.7 eV under the highest, and with nitrogen can put it further. Its conduction edge passes over up to as many empty levels that are spread over fewer than ten atoms.", "run_times": ["r²SCAN and HSE06 on the channel's crystal in our DFT code (8 atoms): 41 s on 16 vCPUs (AMD EPYC).", "melt, quench and vibrations of the glass with PET-MAD, 6 runs (102 atoms): 1,919 to 2,031 s each on 4 vCPUs (AMD EPYC).", "r²SCAN relaxation of the glass in our DFT code, 6 runs (102 atoms): 151 to 1,035 s each on 16 vCPUs (AMD EPYC, Intel Xeon).", "levels of the glass in our DFT code, once with HSE06 and twice with dielectric-dependent PBE0, 6 runs (102 atoms): 295 to 600 s each on 16 vCPUs (AMD EPYC, Intel Xeon).", "melt and quench of the insulator on the channel with PET-MAD, 10 runs (229 atoms): 680 to 1,162 s each on 16 vCPUs (AMD EPYC, Intel Xeon).", "r²SCAN relaxation of the stack in our DFT code, 10 runs (229 atoms): 217 to 605 s each on 16 vCPUs (AMD EPYC, Intel Xeon)."]}